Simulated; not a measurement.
{"formula": "K2TiHF7", "space_group": "P2_1/m", "property": "phonon spectrum", "method": {"name": "harmonic phonons by finite displacements in r²SCAN", "program": "Our DFT code for the forces and phonopy 4.13 for the interpolation, with our own scripts for the force constants and sums", "known_error": "In our tests of r²SCAN, 11 of 136 crystals with a measured structure had an imaginary mode, and in 7 crystals whose lowest mode was at 20i to 73i cm⁻¹, VASP's lay within 9 cm⁻¹ of it."}, "notes": ["The LO–TO splitting is from Born charges and ε∞ found by perturbation theory in our DFT code with r²SCAN.", "The optical frequencies at Γ are without the shift of the longitudinal modes.", "The zone's boundary is listed only where a wave doubles the cell.", "A negative frequency is an imaginary one.", "Wavevectors q are in the reciprocal axes of the conventional cell.", "The remaining notes are on the crystal's structure and ground state.", "The gap of a halide in r²SCAN is typically 25 to 35% too narrow, by our tests."], "caution": "Some of these results are doubtful; see the notes after them.", "values": {"has_imaginary_modes": null, "highest_frequency_cm-1": 3312, "optical_frequencies_at_gamma_cm-1": [14, 32, 58, 64, 72, 76, 81, 82, 84, 90, 95, 107, 109, 112, 114, 114, 117, 118, 127, 128, 130, 132, 137, 148, 150, 150, 150, 166, 175, 176, 178, 226, 239, 255, 260, 272, 286, 294, 294, 296, 298, 301, 304, 326, 341, 456, 474, 478, 481, 544, 568, 577, 583, 584, 590, 606, 616, 809, 835, 843, 863, 3262, 3263], "highest_longitudinal_frequency_at_gamma_cm-1": 3304, "frequencies_at_zone_boundary_cm-1": {"q = (0, 0, 1/2)": [12, 27, 37, 44, 51, 54, 56, 60, 66, 72, 78, 81, 86, 94, 107, 111, 112, 114, 118, 123, 127, 128, 129, 132, 142, 146, 149, 151, 151, 159, 167, 174, 175, 178, 231, 235, 254, 261, 285, 294, 294, 295, 296, 297, 301, 304, 326, 342, 460, 471, 478, 481, 573, 576, 579, 585, 595, 604, 620, 629, 808, 836, 842, 887, 3264, 3266], "q = (1/2, 0, 1/2)": [21, 36, 50, 50, 54, 63, 65, 70, 73, 76, 79, 87, 89, 93, 102, 105, 108, 112, 118, 119, 126, 128, 128, 128, 142, 144, 148, 153, 154, 163, 166, 175, 177, 179, 230, 236, 256, 259, 278, 281, 285, 289, 295, 298, 311, 312, 329, 354, 462, 464, 482, 485, 531, 546, 571, 575, 603, 605, 651, 663, 807, 836, 842, 869, 3265, 3303], "q = (0, 1/2, 1/2)": [26, 26, 50, 50, 65, 65, 70, 70, 82, 82, 86, 86, 98, 98, 108, 108, 110, 110, 122, 122, 126, 126, 131, 131, 141, 141, 148, 148, 158, 158, 171, 171, 177, 177, 231, 231, 263, 263, 278, 278, 283, 283, 298, 298, 312, 312, 333, 333, 459, 459, 490, 490, 536, 536, 572, 572, 606, 606, 649, 649, 837, 837, 852, 852, 3262, 3262], "q = (1/2, 0, 0)": [28, 35, 39, 56, 60, 63, 67, 68, 71, 74, 80, 87, 92, 94, 100, 102, 103, 113, 114, 120, 125, 125, 126, 133, 142, 146, 147, 148, 154, 164, 167, 174, 178, 179, 235, 235, 257, 257, 275, 283, 286, 288, 295, 298, 312, 312, 330, 354, 461, 464, 482, 485, 537, 553, 573, 573, 603, 609, 644, 665, 808, 836, 843, 864, 3265, 3312], "q = (1/2, 1/2, 1/2)": [33, 33, 56, 56, 59, 59, 72, 72, 78, 78, 84, 84, 88, 88, 96, 96, 105, 105, 120, 120, 128, 128, 131, 131, 143, 143, 154, 154, 157, 157, 174, 174, 176, 176, 232, 232, 261, 261, 278, 278, 280, 280, 297, 297, 315, 315, 340, 340, 457, 457, 495, 495, 558, 558, 590, 590, 605, 605, 611, 611, 834, 834, 851, 851, 3276, 3276], "q = (0, 1/2, 0)": [36, 36, 51, 51, 60, 60, 68, 68, 81, 81, 89, 89, 96, 96, 105, 105, 113, 113, 119, 119, 128, 128, 132, 132, 137, 137, 151, 151, 153, 153, 170, 170, 181, 181, 231, 231, 260, 260, 280, 280, 283, 283, 298, 298, 312, 312, 333, 333, 460, 460, 490, 490, 544, 544, 572, 572, 608, 608, 644, 644, 839, 839, 850, 850, 3261, 3261], "q = (1/2, 1/2, 0)": [37, 37, 57, 57, 65, 65, 67, 67, 76, 76, 84, 84, 90, 90, 94, 94, 108, 108, 119, 119, 123, 123, 131, 131, 143, 143, 155, 155, 158, 158, 175, 175, 176, 176, 231, 231, 261, 261, 278, 278, 281, 281, 297, 297, 315, 315, 340, 340, 457, 457, 501, 501, 551, 551, 583, 583, 602, 602, 622, 622, 834, 834, 850, 850, 3278, 3278]}, "dispersion_cm-1": {"(ζ, 0, 0)": {"ζ = 0": [0, 0, 0, 14, 32, 58, 64, 72, 76, 81, 82, 84, 91, 95, 107, 110, 112, 114, 114, 117, 118, 127, 129, 131, 132, 137, 149, 150, 150, 166, 174, 175, 178, 193, 227, 239, 255, 260, 277, 286, 294, 294, 298, 301, 303, 304, 326, 350, 456, 475, 478, 481, 550, 568, 577, 583, 590, 602, 616, 678, 809, 835, 843, 866, 3264, 3304], "ζ = 1/4*": [23, 29, 36, 40, 51, 59, 65, 70, 74, 74, 81, 84, 89, 91, 97, 106, 106, 116, 116, 117, 122, 124, 129, 135, 138, 142, 148, 150, 153, 166, 174, 175, 176, 186, 229, 238, 256, 259, 276, 286, 287, 292, 294, 300, 309, 310, 328, 352, 457, 470, 480, 483, 540, 561, 574, 579, 602, 608, 622, 674, 808, 836, 843, 865, 3264, 3308], "ζ = 1/2": [28, 35, 39, 56, 60, 63, 67, 68, 71, 74, 80, 87, 92, 94, 100, 102, 103, 113, 114, 120, 125, 125, 126, 133, 142, 146, 147, 148, 154, 164, 167, 174, 178, 179, 235, 235, 257, 257, 275, 283, 286, 288, 295, 298, 312, 312, 330, 354, 461, 464, 482, 485, 537, 553, 573, 573, 603, 609, 644, 665, 808, 836, 843, 864, 3265, 3312]}, "(0, ζ, 0)": {"ζ = 0": [0, 0, 0, 14, 42, 58, 64, 75, 76, 81, 82, 84, 90, 95, 107, 109, 112, 114, 115, 117, 118, 128, 131, 132, 137, 147, 148, 150, 150, 162, 175, 176, 178, 178, 226, 239, 256, 260, 272, 286, 294, 296, 298, 301, 303, 304, 326, 341, 456, 474, 480, 481, 544, 568, 583, 584, 590, 606, 616, 657, 835, 835, 843, 863, 3262, 3264], "ζ = 1/8": [-6, 18, 21, 23, 42, 62, 65, 74, 76, 81, 83, 83, 92, 94, 105, 109, 112, 114, 116, 119, 120, 128, 130, 131, 137, 147, 147, 148, 153, 162, 173, 176, 178, 178, 227, 238, 256, 260, 273, 285, 292, 295, 296, 303, 303, 306, 327, 340, 456, 472, 481, 483, 542, 565, 581, 588, 593, 607, 615, 657, 836, 836, 844, 862, 3262, 3263], "ζ = 1/4*": [12, 32, 36, 37, 47, 67, 69, 71, 76, 80, 83, 86, 92, 96, 103, 109, 111, 114, 117, 123, 123, 126, 130, 130, 136, 143, 146, 149, 155, 162, 172, 173, 179, 180, 228, 236, 257, 261, 274, 284, 288, 289, 296, 302, 307, 309, 328, 339, 457, 467, 484, 485, 539, 559, 577, 582, 604, 612, 614, 657, 837, 837, 844, 858, 3262, 3262], "ζ = 1/2": [36, 36, 51, 51, 60, 60, 68, 68, 81, 81, 89, 89, 96, 96, 105, 105, 113, 113, 119, 119, 128, 128, 132, 132, 137, 137, 151, 151, 153, 153, 170, 170, 181, 181, 231, 231, 260, 260, 280, 280, 283, 283, 298, 298, 312, 312, 333, 333, 460, 460, 490, 490, 544, 544, 572, 572, 608, 608, 644, 644, 839, 839, 850, 850, 3261, 3261]}, "(0, 0, ζ)": {"ζ = 0": [0, 0, 0, 14, 32, 58, 64, 72, 76, 81, 82, 84, 90, 95, 107, 112, 114, 114, 116, 117, 119, 127, 131, 132, 137, 144, 150, 150, 150, 165, 166, 175, 176, 178, 228, 239, 255, 260, 286, 293, 294, 294, 297, 298, 301, 304, 326, 343, 456, 478, 481, 481, 568, 577, 580, 583, 590, 604, 616, 635, 809, 835, 843, 887, 3264, 3266], "ζ = 1/8*": [-5, 13, 15, 19, 31, 58, 65, 72, 73, 78, 80, 87, 88, 95, 107, 112, 113, 115, 115, 118, 121, 127, 130, 133, 137, 145, 150, 150, 150, 164, 166, 175, 176, 178, 228, 238, 255, 260, 286, 293, 294, 294, 297, 298, 301, 304, 326, 343, 456, 478, 479, 481, 569, 577, 580, 584, 591, 604, 617, 634, 809, 835, 842, 887, 3264, 3266], "ζ = 1/4*": [2, 26, 26, 29, 30, 58, 67, 67, 72, 73, 79, 84, 91, 93, 107, 111, 111, 115, 116, 120, 124, 127, 130, 134, 137, 146, 149, 151, 151, 162, 166, 175, 175, 178, 229, 237, 254, 261, 286, 293, 294, 294, 297, 297, 301, 304, 326, 343, 457, 476, 478, 481, 571, 576, 579, 584, 592, 604, 618, 632, 809, 835, 842, 887, 3264, 3266], "ζ = 1/2": [12, 27, 37, 44, 51, 54, 56, 60, 66, 72, 78, 81, 86, 94, 107, 111, 112, 114, 118, 123, 127, 128, 129, 132, 142, 146, 149, 151, 151, 159, 167, 174, 175, 178, 231, 235, 254, 261, 285, 294, 294, 295, 296, 297, 301, 304, 326, 342, 460, 471, 478, 481, 573, 576, 579, 585, 595, 604, 620, 629, 808, 836, 842, 887, 3264, 3266]}}, "density_of_states": {"bin_width_cm-1": 200, "percent_of_modes": [52, 21, 12, 6, 6, 0, 0, 0, 0, 0, 0, 0, 0, 0, 0, 0, 3], "percent_imaginary": "<0.1"}, "mean_frequency_cm-1": null, "zero_point_energy_meV_per_atom": null, "vibrational_entropy_J_per_K_mol_atoms": null, "isochoric_heat_capacity_J_per_K_mol_atoms": null}, "structure": {"cell": {"a": 6.247, "b": 5.897, "c": 8.795, "beta": 99.77}, "sites": [["K", "2e", 0.1785, 0.25, 0.166], ["K", "2e", 0.7658, 0.25, 0.5098], ["Ti", "2e", 0.3046, 0.25, 0.7137], ["H", "2e", 0.656, 0.25, 0.957], ["F", "2e", 0.2138, 0.25, 0.4993], ["F", "2e", 0.4091, 0.25, 0.93], ["F", "2e", 0.8097, 0.25, 0.9565], ["F", "4f", 0.0989, 0.027, 0.727], ["F", "4f", 0.4908, 0.5267, 0.312]], "relaxed_in": "r²SCAN", "starting_structure": "a calculated one from the Materials Project"}, "ground_state": {"method": "r²SCAN", "program": "our DFT code", "energy_above_hull_meV_per_atom": 0, "magnetic_order": "none"}, "notes_on_the_results": {"notes": ["The force constants are from frozen waves at 8 distinct wavevectors, on a superlattice that is at least 11 Å across. One more wave was calculated, where the interpolation was imaginary.", "It isn't settled whether any mode is imaginary. The lowest calculated mode is 6i cm⁻¹ at q = (0, 1/8, 0). That mode's stiffness is within the calculation's noise of zero. It has 61% of its kinetic energy on F, 24% on K and 14% on Ti. F moves furthest.", "The sums over the modes don't count as values, since they need every mode to be real, which is in doubt. With every imaginary mode taken as a real one of the same size, the sums over the zone give a mean frequency of 367 cm⁻¹, a zero-point energy of 68.3 meV per atom, and at 298 K an entropy of 28.1 and a heat capacity of 20.1 J/(K·mol of atoms). The lowest gap in the spectrum runs from 195 to 226 cm⁻¹.", "The dispersion's lines are in the reciprocal axes of the conventional cell, and run from Γ up to the wave that doubles the primitive cell. A point with * is interpolated, which is least sure for the lowest branches, and can make a real mode imaginary. At ζ = 0 the longitudinal modes have their shift for that direction. A mode with * that lies below the lowest calculated one may be the interpolation's own error. Here the interpolation may well make the lowest modes too soft."]}, "run_times": {"this_property": ["Our DFT code, r²SCAN single point, 43 runs (22 atoms, 32 k-points): 17 to 24 s each on 4 vCPUs (AMD EPYC), summing to 15 min.", "Our DFT code, r²SCAN single point, 149 runs: from 9 s (22 atoms, 80 k-points) to 2.1 min (176 atoms, 10 k-points) on 16 vCPUs (AMD EPYC), summing to 65 min.", "Our DFT code, r²SCAN DFPT permittivity and Born charges with their ground state (22 atoms, 36 k-points, further k-points of its own for the field's response): 14 s on 16 vCPUs (AMD EPYC).", "phonopy, phonon spectrum and thermal properties from given force constants (22 atoms): 7 s on 4 vCPUs (AMD EPYC).", "phonopy, phonon density of states from given force constants (22 atoms): 3 s on 4 vCPUs (AMD EPYC).", "phonopy, phonon dispersion from given force constants (22 atoms): 2 s on 4 vCPUs (AMD EPYC).", "Together these used 18 vCPU-hours."]}}